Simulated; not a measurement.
{"formula": "Mg8Ag6Zn", "space_group": "R-3", "property": "optical response and colour of a metal", "method": {"name": "r²SCAN", "program": "dft", "known_error": "In our tests on 21 metals, its reflectance near 633 nm missed the measured one by 4 percentage points in the median, but by 19 to 28 in copper, TiN and AuAl₂, and in an earlier test by 38 in VN."}, "notes": ["The spectrum is that of independent particles, without local fields or spin–orbit coupling. The free electrons' damping isn't calculated, but taken as 0.1 eV. The transitions between bands are smeared by 0.1 eV, and their lifetimes, which would smooth peaks and dips, are left out.", "A reflectance is a flat surface's at normal incidence, and the colour is that of its mirror reflection in daylight. They and ε are means over polarisations. The film is free-standing and has that mean ε, and the sunlight is AM1.5G. The sphere is far smaller than the wavelength, and a value for a range is a mean over photon energy.", "r²SCAN puts the filled d bands of Ag too high, so any transitions from them begin too low, in a true metal by some tenths of an eV.", "The lowest plasmon is taken as the first energy at which ε₁ rises through zero with an ε₂ under 2, or under 5 if that zero is sharp. The strongest peak of energy loss can lie far higher. Over 8 eV ε₁ often grazes zero, so the plasmon can be many eV wide, and another zero could have counted. Its energy hasn't been tested against measurement."], "structure": {"cell": {"a": 7.878, "c": 17.033}, "sites": [["Mg", "6c", 0, 0, 0.3344], ["Mg", "18f", 0.0016, 0.3393, 0.8828], ["Ag", "18f", 0.0001, 0.6757, 0.951], ["Zn", "3a", 0, 0, 0]], "relaxed_in": "r²SCAN", "starting_structure": "a calculated one from the Alexandria database"}, "values": {"unscreened_plasma_energy_of_free_electrons_eV": 6.26, "least_unscreened_plasma_energy_over_polarisations_eV": 6.07, "polarisation_of_plasmon_and_onset": "none, as they are those of the mean ε", "lowest_plasmon_eV": 8.68, "interband_onset_eV": null, "reflectance_percent": {"450 nm": 63, "550 nm": 70, "633 nm": 76, "650 nm": 77}, "permittivity_at_633_nm": {"ε1": -14, "ε2": 11}, "interband_ε2": {"0.5 eV": 69, "0.75 eV": 25, "1 eV": 14, "1.25 eV": 20, "1.5 eV": 15, "2 eV": 9.8, "3 eV": 7.6, "5 eV": 2.5}, "plasmonic_quality_−ε1/ε2_at_633_nm": 1.3, "colour_CIELAB": {"L*": 87, "a*": 0, "b*": 6, "C*": 6}, "sunlight_absorbed_by_an_opaque_piece_percent": 23, "daylight_through_a_10_nm_film_percent": 33, "width_of_hyperbolic_range_eV": 0.0, "absorption_of_a_small_sphere_in_water_um2_per_um3": {"400 to 700 nm": 21, "700 to 1350 nm": 3.5}, "mean_interband_ε2_from_800_to_2500_nm": 24}, "ground_state": {"method": "r²SCAN", "program": "dft", "energy_above_hull_meV_per_atom": 97, "magnetic_order": "none"}, "notes_on_the_results": {"notes": ["The free electrons' plasma energy is 6.26 eV (6.4 across c and 6.1 along c). With the transitions between bands, the lowest plasmon lies at 8.68 eV, where the mean ε₁ rises through zero and ε₂, with the free electrons' part, is 0.98.", "The mean ε₂ of the transitions between bands is already over 1 at 0.3 eV, the lowest energy that is looked at, so no onset is given. A clear window, in which it stays under 1 just above the plasmon, is looked for only where the plasmon lies under 5 eV.", "At 633 nm, by axis, ε is −16 + 8.2i across c and −11 + 15i along c. Depending on the polarisation, it reflects 80% across c and 67% along c, a contrast of 14 points by the unrounded values.", "The absorption of a small sphere of it in water has no strong, clear peak between 0.5 and 5 eV, but rises to 185 μm² per μm³ by 5 eV. The sphere's plasmon needs ε₁ near −3.5 and a small ε₂."]}, "run_times": {"this_property": ["r²SCAN single point with independent-particle optics (15 atoms, 6×6×6 k-mesh, 193 bands, k·p interpolation between the k-points): 82 s on 16 vCPUs (Intel Xeon)."]}}